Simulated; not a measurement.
{"formula": "CdO", "space_group": "Fm-3m", "property": "the elastic constants, and the bulk, shear and Young's moduli, in a hybrid", "method": {"name": "small strains in a hybrid, starting from the crystal as relaxed in PBE0", "program": "dft", "run_in": "PBE0", "as_run": ["The DFT code strained the relaxed crystal in PBE0. Its stresses aren't corrected for its coarse k-mesh, since r²SCAN may not hold this insulator's state."], "in_general": "The crystal is strained slightly along each independent direction, in the hybrid that relaxed it and its own magnetic order. Each cell's atoms are relaxed on a coarse k-mesh, and r²SCAN's change of stress on a fine one corrects for that, except in a magnetic or correlated insulator, or where a strain nearly closes r²SCAN's gap. The moduli are Hill's means at 0 K. The DFT code relaxes the crystal and each strained cell's atoms, and gives the stresses. Our own scripts combine them and fit the constants."}, "notes": ["The DFT code strained the relaxed crystal in PBE0. Its stresses aren't corrected for its coarse k-mesh, since r²SCAN may not hold this insulator's state."], "structure": {"cell": {"a": 4.704}, "sites": [["Cd", "4a", 0, 0, 0], ["O", "4b", 0.5, 0.5, 0.5]], "relaxed_in": "PBE0", "starting_structure": "a measured one from the Crystallography Open Database"}, "values": {"bulk_modulus_in_GPa": 147, "shear_modulus_in_GPa": 54, "Young's_modulus_in_GPa": 144}, "notes_on_the_results": {"notes": ["Elastic constants in GPa (atoms relaxed under strains of about 1%): C₁₁ = 212, C₁₂ = 114, C₄₄ = 57.1.", "A polycrystal, by Hill's mean: bulk modulus 147 GPa, shear modulus 53.8 GPa, Young's modulus 144 GPa, Poisson's ratio 0.34."]}, "run_times": {"this_calculation": ["PBE0 relaxation in a fixed cell for the elastic constants, 3 runs (2 atoms, 12×12×12 k-mesh, 1 step): 19 to 64 s each on 16 vCPUs (AMD EPYC), summing to 2.0 min."]}}